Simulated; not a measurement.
{"material": "VB₂ on c-BN(001)", "family": "contacts to nitride semiconductors", "design": {"semiconductor": "c-BN", "face": "(001)", "contact": "VB2"}, "name": "VB₂ on c-BN(001)", "semiconductor": "c-BN", "semiconductor_face": "(001)", "contact": "VB2", "contact_structure": "relaxed from COD 2107290", "contact_space_group": "P6/mmm", "spin": "none, so any magnetic order is left out", "terminating_element": null, "segregated_element": null, "method": "Periodic cells of alternating semiconductor and contact, each with two interfaces and its own orientation of the contact, which takes the strain. The learned potential PET-MAD chose each cell's endings and arrangement. Our DFT code then relaxed all but the semiconductor's middle in r²SCAN (PAW, 480 eV). A barrier joins r²SCAN's Fermi level to the bulk's HSE06 band edges through the electrostatic potential in that middle, with spin–orbit coupling in the valence edge. It and the interface energy are means of the cell's two interfaces. The interface energy is against the bulk semiconductor and the strained contact, whose strain energy is the learned potential's, at the chemical potentials given, which are in the middle of any range that is left free, and against the pure element for any added atoms. That with no reservoir has each cell at the potentials that favour it least, of those that the two crystals allow. A relaxation has settled once its forces are under 0.12 eV/Å and the next step promises under 0.03 eV, or once they are under 0.35 eV/Å and two steps have gained under 0.03 eV.", "check_against_measurements": {"summary": "This method failed its comparison with measurements on such contacts. Against published electron barriers of 13 contacts on GaN and AlN, it was 1.16 eV off (root mean square), though studies of n-type and p-type layers differ by more than that among themselves. Within one study, the difference between two contacts was 1.00 eV off, which is worse than the 0.42 eV of predicting none. AlGaN₂, BN, most compounds and interface energies are unchecked. That comparison came before the search was made to favour stoichiometric faces, and a rerun of most of its cases was still worse than predicting none. The calculated gaps of GaN and AlN are 3.15 and 5.61 eV, against a measured 3.43 (Liu et al., MRS Proceedings) and 6.02 (Physical Review B 82, 075208, 2010). So these values are this method's, and aren't known to be a real contact's.", "properties": {}}, "notes": ["every interface is clean and at 0 K; the search lets the outer 3 to 4 Å of each crystal mix, which for a reactive metal can take up most or all of the contact, as that may be only 11 Å thick", "the search is short and can miss the lowest arrangement, and the barriers have no image lowering or band bending", "the k-mesh is shifted to leave out the zone's centre, so states at a band's very edge aren't sampled; a negative barrier means that the Fermi level lies in the band, and its size is rough", "VASP supplied the band edges' small steps from the k-mesh to the true extrema, and the spin–orbit shift", "in choosing the cells, any more or less N than a stoichiometric face has was priced at whichever end of the semiconductor's range of chemical potentials favours it least"], "electron_barrier_eV": 2.88, "hole_barrier_eV": 2.91, "hse06_band_gap_eV": 5.78, "interface_energy_J_per_m2": 4.31, "interface_energy_with_no_reservoir_J_per_m2": 5.53, "values_are": "means over the cells", "cells_without_a_result": 0, "barrier_standard_error_eV": 0.19, "barrier_standard_error_is": "from the 0.27 eV by which such a contact's cells usually scatter", "chemical_potentials_against_the_elements_eV": {"B": -0.58, "N": -2.06, "V": -1.16}, "cells": [{"contact_face": "(0001)", "contact_strains_percent": [-1.2, -2.2], "area_angstrom2": 52.2, "formula": "B128N72V35", "electron_barrier_eV": 2.99, "hole_barrier_eV": 2.8, "interface_energy_J_per_m2": 4.27, "rough_electron_barriers_at_the_semiconductors_upper_and_lower_faces_from_the_field_in_its_middle_eV": [2.91, 3.06], "k_mesh": [6, 4, 1], "largest_force_eV_per_angstrom": 0.141, "relaxation_settled": true, "thickest_mixed_layer_angstrom": 0.0, "contact_atoms": 91, "contact_atoms_over_3.6_angstrom_from_the_semiconductors": 51, "structure_from_the_learned_potential": {"lattice_angstrom": [[-5.11, 0.0, 0.0], [-2.555, -10.22, 0.0], [1.335, -3.527, 30.749]], "species": ["V", "V", "V", "V", "V", "V", "V", "B", "B", "B", "B", "B", "B", "B", "B", "B", "B", "B", "B", "B", "B", "V", "V", "V", "V", "V", "V", "V", "N", "N", "N", "N", "B", "B", "B", "B", "B", "B", "B", "B", "N", "N", "N", "N", "N", "N", "N", "N", "B", "B", "B", "B", "B", "B", "B", "B", "N", "N", "N", "N", "N", "N", "N", "N", "B", "B", "B", "B", "B", "B", "B", "B", "N", "N", "N", "N", "N", "N", "N", "N", "B", "B", "B", "B", "B", "B", "B", "B", "N", "N", "N", "N", "N", "N", "N", "N", "B", "B", "B", "B", "B", "B", "B", "B", "N", "N", "N", "N", "N", "N", "N", "N", "B", "B", "B", "B", "B", "B", "B", "B", "N", "N", "N", "N", "N", "N", "N", "N", "B", "B", "B", "B", "B", "B", "B", "B", "N", "N", "N", "N", "N", "N", "N", "N", "B", "B", "B", "B", "B", "B", "B", "B", "N", "N", "N", "N", "N", "N", "N", "N", "B", "B", "B", "B", "B", "B", "B", "B", "N", "N", "N", "N", "V", "V", "V", "V", "V", "V", "V", "B", "B", "B", "B", "B", "B", "B", "B", "B", "B", "B", "B", "B", "B", "V", "V", "V", "V", "V", "V", "V", "B", "B", "B", "B", "B", "B", "B", "B", "B", "B", "B", "B", "B", "B", "V", "V", "V", "V", "V", "V", "V", "B", "B", "B", "B", "B", "B", "B", "B", "B", "B", "B", "B", "B", "B"], "cartesian_positions_angstrom": [[-0.646, -0.89, -12.402], [-5.766, -9.636, -12.398], [-3.214, -2.348, -12.402], [-5.757, -3.81, -12.383], [-3.21, -5.267, -12.372], [-5.766, -6.724, -12.367], [-3.207, -8.176, -12.368], [-4.051, -9.638, -10.916], [-1.509, -2.356, -10.917], [-1.504, -5.27, -10.89], [-4.897, -2.355, -10.889], [-2.363, -0.888, -10.887], [-4.069, -0.883, -10.882], [-4.915, -8.17, -10.876], [-7.476, -9.632, -10.839], [-4.909, -5.274, -10.83], [-2.365, -3.804, -10.832], [-6.637, -8.176, -10.785], [-4.054, -3.8, -10.785], [-2.379, -6.724, -10.773], [-4.069, -6.719, -10.767], [-5.7, -9.631, -9.517], [-0.702, -0.973, -9.481], [-5.802, -3.807, -9.436], [-5.814, -6.704, -9.379], [-3.14, -5.234, -9.362], [-3.2, -2.258, -9.316], [-3.422, -8.224, -9.233], [-1.351, -5.208, -8.13], [-1.339, -2.467, -8.125], [-3.858, -10.023, -8.078], [-3.857, -0.14, -8.001], [-4.772, -7.675, -7.253], [-5.203, -5.136, -7.267], [-5.232, -2.543, -7.21], [-2.513, -5.141, -7.187], [-2.572, -10.204, -7.2], [-5.11, -10.218, -7.192], [-2.5, -2.543, -7.164], [-2.83, -7.691, -7.149], [-5.113, -3.845, -6.373], [-5.071, -6.394, -6.37], [-2.579, -3.844, -6.329], [-5.101, -8.928, -6.323], [-2.565, -6.409, -6.319], [-5.131, -1.292, -6.314], [-2.557, -1.286, -6.281], [-2.539, -8.939, -6.288], [-3.843, -3.832, -5.426], [-6.376, -6.412, -5.431], [-6.376, -8.913, -5.412], [-3.845, -1.283, -5.403], [-1.293, -3.845, -5.409], [-3.83, -6.38, -5.401], [-3.832, -8.945, -5.388], [-1.285, -1.286, -5.381], [-6.38, -5.12, -4.533], [-6.387, -10.219, -4.511], [-3.847, -2.563, -4.518], [-3.836, -5.106, -4.515], [-1.287, -2.575, -4.509], [-3.831, -7.661, -4.509], [-3.832, -10.222, -4.5], [-6.376, -7.655, -4.51], [-5.11, -10.22, -3.604], [-5.103, -7.66, -3.605], [-5.111, -5.11, -3.608], [-2.555, -10.213, -3.604], [-2.549, -7.658, -3.609], [-2.549, -5.114, -3.613], [-2.567, -2.558, -3.609], [-5.116, -2.561, -3.608], [-5.11, -8.942, -2.71], [-5.11, -6.387, -2.71], [-5.11, -3.832, -2.71], [-2.555, -8.942, -2.71], [-2.555, -6.387, -2.71], [-2.555, -3.832, -2.71], [-2.555, -1.278, -2.71], [-5.11, -1.278, -2.71], [-1.278, -1.278, -1.807], [-3.832, -8.942, -1.807], [-3.832, -6.387, -1.807], [-3.832, -1.278, -1.807], [-6.387, -8.942, -1.807], [-6.387, -6.387, -1.807], [-1.278, -3.832, -1.807], [-3.832, -3.832, -1.807], [-1.278, 0.0, -0.903], [-3.832, -7.665, -0.903], [-3.832, -5.11, -0.903], [-3.832, 0.0, -0.903], [-6.387, -7.665, -0.903], [-6.387, -5.11, -0.903], [-1.278, -2.555, -0.903], [-3.832, -2.555, -0.903], [-5.11, -2.555, 0.0], [0.0, 0.0, 0.0], [-2.555, -7.665, 0.0], [-2.555, -2.555, 0.0], [-2.555, 0.0, 0.0], [-5.11, -7.665, 0.0], [-5.11, -5.11, 0.0], [-2.555, -5.11, 0.0], [-5.11, -1.278, 0.903], [-2.555, -8.942, 0.903], [-2.555, -6.387, 0.903], [-2.555, -1.278, 0.903], [-5.11, -8.942, 0.903], [-5.11, -6.387, 0.903], [-5.11, -3.832, 0.903], [-2.555, -3.832, 0.903], [-3.832, -3.832, 1.807], [-3.832, -1.278, 1.807], [-6.387, -8.942, 1.807], [-1.278, -3.832, 1.807], [-1.278, -1.278, 1.807], [-3.832, -8.942, 1.807], [-3.832, -6.387, 1.807], [-6.387, -6.387, 1.807], [-3.832, -2.555, 2.71], [-3.832, 0.0, 2.71], [-6.387, -7.665, 2.71], [-1.278, -2.555, 2.71], [-1.278, 0.0, 2.71], [-3.832, -7.665, 2.71], [-3.832, -5.11, 2.71], [-6.387, -5.11, 2.71], [-2.555, -5.105, 3.597], [-2.555, -2.55, 3.605], [-2.554, 0.009, 3.619], [-5.108, -5.111, 3.591], [-5.108, -2.551, 3.599], [-0.001, 0.001, 3.617], [-2.555, -7.669, 3.604], [-5.11, -7.677, 3.612], [-5.11, -3.829, 4.482], [-2.555, -6.391, 4.489], [-5.11, -6.401, 4.485], [-2.557, -3.821, 4.497], [-5.116, -1.281, 4.519], [-2.554, -1.269, 4.518], [-2.557, -8.94, 4.527], [-5.108, -8.944, 4.555], [-6.384, -6.383, 5.363], [-3.836, -6.401, 5.365], [-1.265, -3.82, 5.375], [-3.845, -3.834, 5.374], [-3.836, -1.283, 5.402], [-1.281, -1.277, 5.411], [-6.418, -8.94, 5.448], [-3.802, -8.945, 5.459], [-3.836, -5.132, 6.238], [-6.361, -5.082, 6.24], [-3.853, -2.583, 6.302], [-6.409, -7.615, 6.337], [-3.858, -0.022, 6.346], [-1.276, -2.561, 6.321], [-3.816, -7.633, 6.364], [-1.263, -0.028, 6.37], [-5.098, -5.21, 7.073], [-2.541, -5.185, 7.104], [-2.577, -2.585, 7.179], [-5.129, -7.662, 7.196], [-2.575, -0.019, 7.216], [-5.101, -2.333, 7.216], [-5.097, -0.322, 7.278], [-2.538, -7.331, 7.285], [-2.665, -4.053, 8.059], [-5.211, -6.214, 8.089], [-5.226, -8.902, 8.106], [-2.664, -1.356, 8.104], [-1.884, -5.901, 9.195], [-4.449, -1.435, 9.25], [-4.384, -4.432, 9.253], [-6.948, -8.82, 9.351], [-1.925, -2.871, 9.43], [-4.445, -7.428, 9.439], [-1.903, -0.024, 9.47], [-5.282, -2.952, 10.717], [-6.137, -4.423, 10.747], [-2.719, -7.333, 10.756], [-3.577, -5.872, 10.771], [-3.591, -2.94, 10.779], [-6.138, -7.336, 10.788], [-0.168, -0.035, 10.788], [-2.726, -4.416, 10.793], [-5.281, -5.874, 10.795], [-3.591, -0.033, 10.817], [-1.017, -1.488, 10.845], [-3.565, -8.8, 10.864], [-2.738, -1.483, 10.875], [-5.285, -8.799, 10.888], [-4.436, -4.412, 12.308], [-1.876, -5.872, 12.315], [-4.44, -1.496, 12.335], [-1.873, -2.956, 12.331], [-6.99, -8.791, 12.343], [-4.427, -7.328, 12.341], [-1.871, -0.034, 12.366], [-6.136, -4.413, 13.822], [-3.581, -2.954, 13.825], [-1.026, -1.495, 13.846], [-6.135, -7.331, 13.832], [-3.581, -5.87, 13.824], [-3.582, -0.033, 13.844], [-3.58, -8.79, 13.851], [-2.727, -4.412, 13.822], [-5.282, -2.954, 13.827], [-2.727, -1.495, 13.845], [-2.726, -7.33, 13.834], [-5.281, -5.87, 13.826], [-0.171, -0.032, 13.847], [-5.281, -8.79, 13.85], [-1.876, -5.872, 15.341], [-4.431, -4.412, 15.338], [-1.876, -2.952, 15.345], [-6.986, -8.792, 15.358], [-4.43, -7.332, 15.353], [-4.431, -1.492, 15.356], [-1.876, -0.032, 15.362], [-6.135, -4.41, 16.855], [-3.58, -2.948, 16.861], [-1.025, -1.49, 16.87], [-6.134, -7.335, 16.869], [-3.579, -5.874, 16.851], [-3.58, -0.03, 16.88], [-3.58, -8.794, 16.874], [-2.725, -4.41, 16.852], [-5.28, -2.949, 16.859], [-2.725, -1.489, 16.872], [-2.724, -7.335, 16.868], [-5.279, -5.873, 16.854], [-0.171, -0.03, 16.88], [-5.28, -8.793, 16.871]]}, "structure_relaxed_in_r2scan": {"lattice_angstrom": [[-5.11, 0.0, 0.0], [-2.555, -10.22, 0.0], [1.332, -3.467, 30.8]], "species": ["V", "V", "V", "V", "V", "V", "V", "B", "B", "B", "B", "B", "B", "B", "B", "B", "B", "B", "B", "B", "B", "V", "V", "V", "V", "V", "V", "V", "N", "N", "N", "N", "B", "B", "B", "B", "B", "B", "B", "B", "N", "N", "N", "N", "N", "N", "N", "N", "B", "B", "B", "B", "B", "B", "B", "B", "N", "N", "N", "N", "N", "N", "N", "N", "B", "B", "B", "B", "B", "B", "B", "B", "N", "N", "N", "N", "N", "N", "N", "N", "B", "B", "B", "B", "B", "B", "B", "B", "N", "N", "N", "N", "N", "N", "N", "N", "B", "B", "B", "B", "B", "B", "B", "B", "N", "N", "N", "N", "N", "N", "N", "N", "B", "B", "B", "B", "B", "B", "B", "B", "N", "N", "N", "N", "N", "N", "N", "N", "B", "B", "B", "B", "B", "B", "B", "B", "N", "N", "N", "N", "N", "N", "N", "N", "B", "B", "B", "B", "B", "B", "B", "B", "N", "N", "N", "N", "N", "N", "N", "N", "B", "B", "B", "B", "B", "B", "B", "B", "N", "N", "N", "N", "V", "V", "V", "V", "V", "V", "V", "B", "B", "B", "B", "B", "B", "B", "B", "B", "B", "B", "B", "B", "B", "V", "V", "V", "V", "V", "V", "V", "B", "B", "B", "B", "B", "B", "B", "B", "B", "B", "B", "B", "B", "B", "V", "V", "V", "V", "V", "V", "V", "B", "B", "B", "B", "B", "B", "B", "B", "B", "B", "B", "B", "B", "B"], "cartesian_positions_angstrom": [[-0.662, -0.927, -12.41], [-5.784, -9.67, -12.401], [-3.23, -2.385, -12.404], [-5.769, -3.847, -12.394], [-3.227, -5.302, -12.379], [-5.772, -6.767, -12.364], [-3.218, -8.199, -12.371], [-4.067, -9.678, -10.911], [-1.525, -2.39, -10.917], [-1.519, -5.303, -10.887], [-4.914, -2.394, -10.888], [-2.384, -0.928, -10.87], [-4.089, -0.924, -10.86], [-4.922, -8.204, -10.847], [-7.495, -9.664, -10.836], [-4.93, -5.314, -10.812], [-2.379, -3.842, -10.829], [-6.648, -8.207, -10.778], [-4.072, -3.842, -10.772], [-2.386, -6.754, -10.761], [-4.08, -6.756, -10.729], [-5.75, -9.676, -9.528], [-0.731, -0.996, -9.472], [-5.82, -3.827, -9.435], [-5.838, -6.753, -9.31], [-3.151, -5.263, -9.352], [-3.203, -2.336, -9.313], [-3.379, -8.272, -9.22], [-1.36, -5.212, -8.113], [-1.357, -2.476, -8.124], [-3.852, -10.03, -8.066], [-3.858, -0.124, -7.988], [-4.945, -7.656, -7.275], [-5.158, -5.131, -7.258], [-5.191, -2.545, -7.231], [-2.542, -5.131, -7.175], [-2.571, -10.202, -7.19], [-5.115, -10.209, -7.189], [-2.526, -2.542, -7.162], [-2.685, -7.674, -7.204], [-5.114, -3.837, -6.365], [-5.078, -6.391, -6.355], [-2.571, -3.838, -6.321], [-5.109, -8.908, -6.325], [-2.564, -6.408, -6.324], [-5.129, -1.291, -6.306], [-2.55, -1.282, -6.279], [-2.538, -8.92, -6.295], [-3.843, -3.832, -5.43], [-6.378, -6.406, -5.433], [-6.378, -8.911, -5.419], [-3.838, -1.273, -5.411], [-1.281, -3.841, -5.417], [-3.832, -6.391, -5.412], [-3.833, -8.936, -5.408], [-1.28, -1.288, -5.394], [-6.383, -5.118, -4.529], [-6.388, -10.208, -4.516], [-3.84, -2.558, -4.517], [-3.836, -5.11, -4.521], [-1.278, -2.569, -4.506], [-3.834, -7.662, -4.506], [-3.831, -10.219, -4.508], [-6.381, -7.654, -4.507], [-5.112, -10.218, -3.613], [-5.108, -7.663, -3.608], [-5.11, -5.112, -3.615], [-2.552, -10.216, -3.613], [-2.554, -7.662, -3.61], [-2.556, -5.111, -3.617], [-2.559, -2.56, -3.612], [-5.11, -2.558, -3.61], [-5.11, -8.942, -2.71], [-5.11, -6.387, -2.71], [-5.11, -3.832, -2.71], [-2.555, -8.942, -2.71], [-2.555, -6.387, -2.71], [-2.555, -3.832, -2.71], [-2.555, -1.278, -2.71], [-5.11, -1.278, -2.71], [-1.278, -1.278, -1.807], [-3.832, -8.942, -1.807], [-3.832, -6.387, -1.807], [-3.832, -1.278, -1.807], [-6.387, -8.942, -1.807], [-6.387, -6.387, -1.807], [-1.278, -3.832, -1.807], [-3.832, -3.832, -1.807], [-1.278, 0.0, -0.903], [-3.832, -7.665, -0.903], [-3.832, -5.11, -0.903], [-3.832, 0.0, -0.903], [-6.387, -7.665, -0.903], [-6.387, -5.11, -0.903], [-1.278, -2.555, -0.903], [-3.832, -2.555, -0.903], [-5.11, -2.555, 0.0], [0.0, 0.0, 0.0], [-2.555, -7.665, 0.0], [-2.555, -2.555, 0.0], [-2.555, 0.0, 0.0], [-5.11, -7.665, 0.0], [-5.11, -5.11, 0.0], [-2.555, -5.11, 0.0], [-5.11, -1.278, 0.903], [-2.555, -8.942, 0.903], [-2.555, -6.387, 0.903], [-2.555, -1.278, 0.903], [-5.11, -8.942, 0.903], [-5.11, -6.387, 0.903], [-5.11, -3.832, 0.903], [-2.555, -3.832, 0.903], [-3.832, -3.832, 1.807], [-3.832, -1.278, 1.807], [-6.387, -8.942, 1.807], [-1.278, -3.832, 1.807], [-1.278, -1.278, 1.807], [-3.832, -8.942, 1.807], [-3.832, -6.387, 1.807], [-6.387, -6.387, 1.807], [-3.832, -2.555, 2.71], [-3.832, 0.0, 2.71], [-6.387, -7.665, 2.71], [-1.278, -2.555, 2.71], [-1.278, 0.0, 2.71], [-3.832, -7.665, 2.71], [-3.832, -5.11, 2.71], [-6.387, -5.11, 2.71], [-2.554, -5.111, 3.603], [-2.554, -2.546, 3.609], [-2.553, 0.003, 3.626], [-5.11, -5.113, 3.602], [-5.111, -2.548, 3.607], [-0.002, 0.002, 3.62], [-2.555, -7.672, 3.609], [-5.109, -7.674, 3.613], [-5.109, -3.825, 4.489], [-2.554, -6.398, 4.494], [-5.107, -6.402, 4.494], [-2.554, -3.819, 4.493], [-5.114, -1.276, 4.526], [-2.554, -1.274, 4.534], [-2.558, -8.943, 4.535], [-5.107, -8.943, 4.549], [-6.386, -6.384, 5.38], [-3.83, -6.403, 5.385], [-1.272, -3.816, 5.385], [-3.836, -3.834, 5.381], [-3.842, -1.285, 5.427], [-1.272, -1.281, 5.448], [-6.405, -8.938, 5.447], [-3.815, -8.944, 5.468], [-3.83, -5.134, 6.242], [-6.379, -5.082, 6.243], [-3.85, -2.591, 6.318], [-6.402, -7.621, 6.328], [-3.854, -0.009, 6.342], [-1.269, -2.573, 6.353], [-3.819, -7.639, 6.364], [-1.264, -0.012, 6.388], [-5.104, -5.139, 7.086], [-2.548, -5.13, 7.098], [-2.582, -2.582, 7.194], [-5.132, -7.655, 7.194], [-2.586, -0.01, 7.227], [-5.094, -2.517, 7.273], [-5.086, -0.103, 7.315], [-2.532, -7.542, 7.303], [-2.663, -4.042, 8.074], [-5.216, -6.179, 8.088], [-5.246, -8.885, 8.112], [-2.684, -1.345, 8.113], [-1.883, -5.829, 9.208], [-4.439, -1.437, 9.256], [-4.416, -4.435, 9.232], [-6.964, -8.778, 9.299], [-1.932, -2.85, 9.43], [-4.484, -7.383, 9.43], [-1.937, -0.008, 9.481], [-5.298, -2.93, 10.729], [-6.151, -4.396, 10.763], [-2.741, -7.304, 10.738], [-3.596, -5.842, 10.774], [-3.606, -2.923, 10.783], [-6.157, -7.31, 10.79], [-0.187, -0.008, 10.77], [-2.744, -4.388, 10.811], [-5.3, -5.848, 10.818], [-3.604, -0.01, 10.821], [-1.029, -1.464, 10.848], [-3.582, -8.772, 10.847], [-2.749, -1.464, 10.89], [-5.303, -8.771, 10.893], [-4.448, -4.374, 12.339], [-1.894, -5.857, 12.341], [-4.449, -1.47, 12.346], [-1.882, -2.94, 12.356], [-7.003, -8.769, 12.344], [-4.437, -7.299, 12.357], [-1.88, -0.004, 12.383], [-6.153, -4.391, 13.854], [-3.595, -2.927, 13.854], [-1.042, -1.469, 13.872], [-6.15, -7.307, 13.855], [-3.597, -5.845, 13.852], [-3.595, -0.007, 13.86], [-3.597, -8.766, 13.875], [-2.742, -4.388, 13.85], [-5.297, -2.928, 13.849], [-2.742, -1.468, 13.868], [-2.742, -7.306, 13.854], [-5.295, -5.847, 13.852], [-0.186, -0.007, 13.86], [-5.298, -8.767, 13.869], [-1.89, -5.849, 15.378], [-4.451, -4.388, 15.373], [-1.892, -2.925, 15.374], [-7.002, -8.767, 15.385], [-4.448, -7.308, 15.382], [-4.448, -1.466, 15.384], [-1.889, -0.008, 15.396], [-6.152, -4.386, 16.897], [-3.597, -2.922, 16.9], [-1.04, -1.466, 16.908], [-6.15, -7.313, 16.908], [-3.598, -5.848, 16.888], [-3.595, -0.004, 16.917], [-3.597, -8.772, 16.914], [-2.742, -4.385, 16.902], [-5.298, -2.924, 16.899], [-2.741, -1.464, 16.919], [-2.741, -7.312, 16.91], [-5.298, -5.847, 16.898], [-0.185, -0.006, 16.925], [-5.297, -8.768, 16.912]]}}, {"contact_face": "(0001)", "contact_strains_percent": [2.7, -1.2], "area_angstrom2": 39.2, "formula": "B94N54V25", "electron_barrier_eV": 2.77, "hole_barrier_eV": 3.02, "interface_energy_J_per_m2": 4.36, "rough_electron_barriers_at_the_semiconductors_upper_and_lower_faces_from_the_field_in_its_middle_eV": [2.9, 2.64], "k_mesh": [6, 4, 1], "largest_force_eV_per_angstrom": 0.268, "relaxation_settled": true, "thickest_mixed_layer_angstrom": 0.0, "contact_atoms": 65, "contact_atoms_over_3.6_angstrom_from_the_semiconductors": 37, "structure_from_the_learned_potential": {"lattice_angstrom": [[-5.11, 0.0, 0.0], [-2.555, -7.665, 0.0], [1.255, -1.284, 30.63]], "species": ["V", "V", "V", "V", "V", "B", "B", "B", "B", "B", "B", "B", "B", "B", "B", "V", "V", "V", "V", "V", "N", "N", "N", "B", "B", "B", "B", "B", "B", "N", "N", "N", "N", "N", "N", "B", "B", "B", "B", "B", "B", "N", "N", "N", "N", "N", "N", "B", "B", "B", "B", "B", "B", "N", "N", "N", "N", "N", "N", "B", "B", "B", "B", "B", "B", "N", "N", "N", "N", "N", "N", "B", "B", "B", "B", "B", "B", "N", "N", "N", "N", "N", "N", "B", "B", "B", "B", "B", "B", "N", "N", "N", "N", "N", "N", "B", "B", "B", "B", "B", "B", "N", "N", "N", "N", "N", "N", "B", "B", "B", "B", "B", "B", "N", "N", "N", "N", "N", "N", "B", "B", "B", "B", "B", "B", "N", "N", "N", "V", "V", "V", "V", "V", "B", "B", "B", "B", "B", "B", "B", "B", "B", "B", "V", "V", "V", "V", "V", "B", "B", "B", "B", "B", "B", "B", "B", "B", "B", "V", "V", "V", "V", "V", "B", "B", "B", "B", "B", "B", "B", "B", "B", "B"], "cartesian_positions_angstrom": [[-3.128, -2.556, -12.336], [-0.562, -1.017, -12.32], [-5.672, -4.093, -12.321], [-5.682, -7.149, -12.311], [-3.127, -5.627, -12.31], [-1.419, -2.555, -10.886], [-4.806, -2.555, -10.832], [-3.986, -7.151, -10.813], [-6.541, -5.623, -10.814], [-2.275, -1.023, -10.793], [-2.275, -4.086, -10.792], [-7.38, -7.145, -10.772], [-4.825, -5.629, -10.773], [-3.983, -1.013, -10.729], [-3.983, -4.096, -10.729], [-0.621, -1.082, -9.414], [-5.732, -4.029, -9.415], [-3.073, -2.554, -9.383], [-5.673, -7.095, -9.282], [-3.118, -5.68, -9.28], [-1.314, -2.552, -8.136], [-3.853, -7.45, -8.081], [-6.405, -5.317, -8.08], [-5.212, -2.552, -7.244], [-2.502, -2.557, -7.199], [-2.67, -7.622, -7.182], [-5.22, -5.141, -7.183], [-5.024, -7.622, -7.162], [-2.472, -5.152, -7.162], [-5.095, -3.833, -6.359], [-5.102, -1.271, -6.362], [-2.563, -1.266, -6.331], [-2.565, -3.845, -6.33], [-2.539, -6.398, -6.274], [-5.096, -6.371, -6.28], [-3.829, -3.836, -5.425], [-3.834, -1.269, -5.425], [-1.284, -1.277, -5.402], [-1.283, -3.83, -5.406], [-3.826, -6.374, -5.372], [-6.379, -6.392, -5.37], [-3.837, -2.554, -4.534], [-1.275, -2.554, -4.517], [-3.832, -5.098, -4.502], [-6.384, -5.1, -4.504], [-1.276, -0.002, -4.506], [-3.832, -0.006, -4.504], [-5.109, -5.104, -3.597], [-5.102, -2.553, -3.606], [-2.552, -5.102, -3.599], [-2.561, -2.555, -3.608], [-2.555, -0.007, -3.601], [0.003, -0.005, -3.601], [-5.11, -3.832, -2.71], [-5.11, -1.278, -2.71], [-2.555, -3.832, -2.71], [-2.555, -1.278, -2.71], [-5.11, -6.387, -2.71], [-2.555, -6.387, -2.71], [-3.832, -6.387, -1.807], [-3.832, -3.832, -1.807], [-6.387, -6.387, -1.807], [-1.278, -3.832, -1.807], [-1.278, -1.278, -1.807], [-3.832, -1.278, -1.807], [-3.832, -5.11, -0.903], [-3.832, -2.555, -0.903], [-6.387, -5.11, -0.903], [-1.278, -2.555, -0.903], [-1.278, 0.0, -0.903], [-3.832, 0.0, -0.903], [0.0, 0.0, 0.0], [-2.555, -5.11, 0.0], [-2.555, 0.0, 0.0], [-5.11, -5.11, 0.0], [-5.11, -2.555, 0.0], [-2.555, -2.555, 0.0], [-2.555, -6.387, 0.903], [-2.555, -3.832, 0.903], [-5.11, -6.387, 0.903], [-5.11, -3.832, 0.903], [-5.11, -1.278, 0.903], [-2.555, -1.278, 0.903], [-3.832, -1.278, 1.807], [-6.387, -6.387, 1.807], [-1.278, -1.278, 1.807], [-3.832, -6.387, 1.807], [-3.832, -3.832, 1.807], [-1.278, -3.832, 1.807], [-3.832, 0.0, 2.71], [-6.387, -5.11, 2.71], [-1.278, 0.0, 2.71], [-3.832, -5.11, 2.71], [-3.832, -2.555, 2.71], [-1.278, -2.555, 2.71], [-2.554, -2.556, 3.6], [-2.555, 0.004, 3.61], [-5.111, -2.563, 3.604], [0.001, -0.008, 3.609], [-2.553, -5.11, 3.602], [-5.111, -5.11, 3.602], [-2.552, -6.39, 4.505], [-2.546, -1.281, 4.507], [-2.564, -3.832, 4.506], [-5.108, -3.838, 4.514], [-5.106, -6.373, 4.515], [-5.107, -1.296, 4.515], [-1.285, -3.834, 5.389], [-3.814, -1.308, 5.4], [-3.833, -3.838, 5.406], [-3.817, -6.373, 5.402], [-1.283, -1.291, 5.398], [-6.396, -6.384, 5.395], [-3.82, -0.03, 6.288], [-3.817, -7.648, 6.29], [-6.402, -5.114, 6.318], [-1.291, -2.557, 6.323], [-3.823, -2.577, 6.344], [-3.823, -5.102, 6.341], [-5.096, -7.567, 7.127], [-5.096, -0.107, 7.134], [-5.126, -2.588, 7.202], [-5.127, -5.092, 7.199], [-2.54, -2.83, 7.24], [-2.54, -4.852, 7.24], [-5.211, -1.178, 8.091], [-5.211, -6.502, 8.089], [-5.216, -3.841, 8.109], [-1.887, -3.84, 9.269], [-6.922, -6.923, 9.287], [-1.811, -0.767, 9.288], [-4.465, -2.386, 9.458], [-4.466, -5.297, 9.458], [-2.725, -5.374, 10.728], [-2.725, -2.308, 10.731], [-3.563, -6.912, 10.756], [-3.562, -0.771, 10.757], [-6.132, -5.367, 10.789], [-1.021, -2.314, 10.79], [-5.276, -6.912, 10.802], [-5.276, -0.771, 10.804], [-3.56, -3.841, 10.841], [-5.293, -3.841, 10.872], [-1.874, -0.773, 12.3], [-6.984, -6.909, 12.301], [-1.88, -3.842, 12.317], [-4.421, -5.379, 12.323], [-4.421, -2.303, 12.324], [-3.57, -0.772, 13.802], [-3.57, -6.908, 13.802], [-6.125, -5.374, 13.803], [-3.571, -3.84, 13.814], [-1.015, -2.306, 13.803], [-5.283, -0.773, 13.805], [-5.283, -6.907, 13.805], [-2.727, -5.375, 13.805], [-5.281, -3.84, 13.813], [-2.727, -2.305, 13.805], [-4.426, -2.305, 15.316], [-1.871, -0.773, 15.314], [-6.981, -6.907, 15.314], [-4.426, -5.376, 15.316], [-1.871, -3.84, 15.309], [-3.569, -0.772, 16.82], [-3.569, -6.907, 16.82], [-6.124, -5.372, 16.821], [-3.569, -3.839, 16.811], [-1.014, -2.306, 16.821], [-5.282, -0.773, 16.819], [-5.282, -6.906, 16.818], [-2.726, -5.373, 16.82], [-5.28, -3.839, 16.81], [-2.726, -2.305, 16.82]]}, "structure_relaxed_in_r2scan": {"lattice_angstrom": [[-5.11, 0.0, 0.0], [-2.555, -7.665, 0.0], [1.256, -1.274, 30.627]], "species": ["V", "V", "V", "V", "V", "B", "B", "B", "B", "B", "B", "B", "B", "B", "B", "V", "V", "V", "V", "V", "N", "N", "N", "B", "B", "B", "B", "B", "B", "N", "N", "N", "N", "N", "N", "B", "B", "B", "B", "B", "B", "N", "N", "N", "N", "N", "N", "B", "B", "B", "B", "B", "B", "N", "N", "N", "N", "N", "N", "B", "B", "B", "B", "B", "B", "N", "N", "N", "N", "N", "N", "B", "B", "B", "B", "B", "B", "N", "N", "N", "N", "N", "N", "B", "B", "B", "B", "B", "B", "N", "N", "N", "N", "N", "N", "B", "B", "B", "B", "B", "B", "N", "N", "N", "N", "N", "N", "B", "B", "B", "B", "B", "B", "N", "N", "N", "N", "N", "N", "B", "B", "B", "B", "B", "B", "N", "N", "N", "V", "V", "V", "V", "V", "B", "B", "B", "B", "B", "B", "B", "B", "B", "B", "V", "V", "V", "V", "V", "B", "B", "B", "B", "B", "B", "B", "B", "B", "B", "V", "V", "V", "V", "V", "B", "B", "B", "B", "B", "B", "B", "B", "B", "B"], "cartesian_positions_angstrom": [[-3.153, -2.556, -12.342], [-0.58, -1.01, -12.33], [-5.691, -4.105, -12.332], [-5.708, -7.168, -12.326], [-3.15, -5.611, -12.322], [-1.444, -2.556, -10.902], [-4.834, -2.557, -10.834], [-4.014, -7.152, -10.819], [-6.569, -5.624, -10.819], [-2.297, -1.027, -10.793], [-2.298, -4.086, -10.792], [-7.4, -7.148, -10.776], [-4.844, -5.63, -10.775], [-4.004, -1.012, -10.712], [-4.004, -4.1, -10.715], [-0.661, -1.075, -9.424], [-5.769, -4.034, -9.425], [-3.087, -2.557, -9.398], [-5.69, -7.071, -9.268], [-3.13, -5.702, -9.269], [-1.33, -2.556, -8.141], [-3.867, -7.45, -8.084], [-6.422, -5.327, -8.084], [-5.159, -2.558, -7.278], [-2.54, -2.555, -7.21], [-2.645, -7.635, -7.197], [-5.202, -5.142, -7.196], [-5.065, -7.627, -7.166], [-2.51, -5.148, -7.164], [-5.112, -3.838, -6.357], [-5.112, -1.276, -6.359], [-2.563, -1.267, -6.333], [-2.566, -3.842, -6.332], [-2.546, -6.4, -6.275], [-5.103, -6.376, -6.275], [-3.84, -3.837, -5.437], [-3.838, -1.273, -5.442], [-1.282, -1.277, -5.422], [-1.283, -3.83, -5.42], [-3.831, -6.383, -5.385], [-6.385, -6.394, -5.384], [-3.838, -2.553, -4.532], [-1.28, -2.553, -4.523], [-3.834, -5.102, -4.506], [-6.388, -5.105, -4.509], [-1.276, -0.005, -4.507], [-3.835, -0.011, -4.506], [-5.112, -5.106, -3.608], [-5.109, -2.555, -3.618], [-2.556, -5.104, -3.608], [-2.562, -2.555, -3.618], [-2.556, -0.006, -3.608], [-0.001, -0.004, -3.606], [-5.11, -3.832, -2.71], [-5.11, -1.278, -2.71], [-2.555, -3.832, -2.71], [-2.555, -1.278, -2.71], [-5.11, -6.387, -2.71], [-2.555, -6.387, -2.71], [-3.832, -6.387, -1.807], [-3.832, -3.832, -1.807], [-6.387, -6.387, -1.807], [-1.278, -3.832, -1.807], [-1.278, -1.278, -1.807], [-3.832, -1.278, -1.807], [-3.832, -5.11, -0.903], [-3.832, -2.555, -0.903], [-6.387, -5.11, -0.903], [-1.278, -2.555, -0.903], [-1.278, 0.0, -0.903], [-3.832, 0.0, -0.903], [0.0, 0.0, 0.0], [-2.555, -5.11, 0.0], [-2.555, 0.0, 0.0], [-5.11, -5.11, 0.0], [-5.11, -2.555, 0.0], [-2.555, -2.555, 0.0], [-2.555, -6.387, 0.903], [-2.555, -3.832, 0.903], [-5.11, -6.387, 0.903], [-5.11, -3.832, 0.903], [-5.11, -1.278, 0.903], [-2.555, -1.278, 0.903], [-3.832, -1.278, 1.807], [-6.387, -6.387, 1.807], [-1.278, -1.278, 1.807], [-3.832, -6.387, 1.807], [-3.832, -3.832, 1.807], [-1.278, -3.832, 1.807], [-3.832, 0.0, 2.71], [-6.387, -5.11, 2.71], [-1.278, 0.0, 2.71], [-3.832, -5.11, 2.71], [-3.832, -2.555, 2.71], [-1.278, -2.555, 2.71], [-2.555, -2.551, 3.614], [-2.555, 0.005, 3.61], [-5.11, -2.554, 3.617], [0.0, 0.003, 3.611], [-2.555, -5.11, 3.613], [-5.11, -5.108, 3.616], [-2.55, -6.381, 4.512], [-2.553, -1.277, 4.508], [-2.562, -3.831, 4.521], [-5.111, -3.832, 4.533], [-5.107, -6.376, 4.51], [-5.111, -1.283, 4.509], [-1.294, -3.829, 5.432], [-3.828, -1.294, 5.405], [-3.825, -3.831, 5.449], [-3.827, -6.369, 5.407], [-1.28, -1.277, 5.404], [-6.386, -6.382, 5.405], [-3.822, -0.022, 6.266], [-3.822, -7.64, 6.266], [-6.41, -5.125, 6.333], [-1.3, -2.533, 6.333], [-3.829, -2.549, 6.364], [-3.827, -5.113, 6.362], [-5.099, -7.635, 7.124], [-5.1, -0.025, 7.125], [-5.141, -2.552, 7.212], [-5.139, -5.113, 7.212], [-2.542, -2.554, 7.3], [-2.543, -5.112, 7.3], [-5.216, -1.122, 8.087], [-5.214, -6.537, 8.084], [-5.242, -3.832, 8.104], [-1.868, -3.832, 9.273], [-6.963, -6.933, 9.249], [-1.848, -0.732, 9.253], [-4.49, -2.367, 9.442], [-4.49, -5.292, 9.445], [-2.749, -5.369, 10.718], [-2.748, -2.293, 10.717], [-3.586, -6.904, 10.751], [-3.585, -0.76, 10.752], [-6.153, -5.365, 10.775], [-1.042, -2.297, 10.777], [-5.302, -6.903, 10.802], [-5.302, -0.759, 10.804], [-3.577, -3.831, 10.818], [-5.312, -3.83, 10.869], [-1.894, -0.776, 12.302], [-7.002, -6.886, 12.305], [-1.896, -3.831, 12.304], [-4.438, -5.377, 12.318], [-4.434, -2.285, 12.318], [-3.593, -0.761, 13.8], [-3.592, -6.901, 13.802], [-6.146, -5.362, 13.796], [-3.593, -3.83, 13.812], [-1.035, -2.298, 13.796], [-5.306, -0.765, 13.799], [-5.305, -6.897, 13.799], [-2.75, -5.365, 13.793], [-5.304, -3.831, 13.804], [-2.748, -2.296, 13.792], [-4.447, -2.294, 15.302], [-1.897, -0.765, 15.306], [-7.004, -6.896, 15.307], [-4.452, -5.37, 15.302], [-1.898, -3.828, 15.299], [-3.593, -0.76, 16.81], [-3.592, -6.9, 16.811], [-6.145, -5.358, 16.808], [-3.593, -3.83, 16.8], [-1.034, -2.3, 16.812], [-5.308, -0.764, 16.816], [-5.307, -6.897, 16.816], [-2.75, -5.363, 16.818], [-5.304, -3.83, 16.806], [-2.749, -2.298, 16.819]]}}], "notes_on_the_results": {"notes": ["the search could add or remove atoms at the chemical potentials given, as if from a reservoir, and the interface energy includes what that gained; had the two crystals been their only source, with pure elements left over, the same cells would give 5.53 J/m², or less if those elements reacted in turn"]}, "run_times": ["structure search with the learned potential PET-MAD, 4 runs (158 to 235 atoms): 1,177 to 1,546 s each on 16 vCPUs (AMD EPYC).", "r²SCAN relaxation in our DFT code, 2 runs (173 to 235 atoms): 355 to 804 s each on 16 vCPUs (AMD EPYC).", "r²SCAN single point in our DFT code (235 atoms): 1,188 s on 16 vCPUs (AMD EPYC).", "r²SCAN single point in our DFT code (173 atoms): 102 s on 16 vCPUs (AMD EPYC)."]}